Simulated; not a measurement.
{"formula": "Fr2EuP2O7", "space_group": "C2/c", "property": "refractive index and optical absorption", "method": {"name": "r²SCAN by independent particles, moved to HSE06's gap, without excitons, local fields, phonons or spin–orbit coupling", "program": "dft", "known_error": "In our test on PbTe, whose gap spin–orbit coupling nearly closes, this method falsely made it a solar cell of 28% efficiency."}, "notes": ["Spin–orbit coupling, which is left out, may change the gap and this spectrum.", "The onsets share the error of HSE06's gap. In our tests on three rock-salt chalcogenides of divalent europium, HSE06's gap was 1 to 1.5 eV narrower than the measured one, and we have no test on its other compounds.", "The remaining notes are on the crystal's structure and ground state.", "Nearly all the compounds of Fr from which the hull is built are copies of like elements' compounds, so a missing competing phase is likelier than usual.", "r²SCAN can make the volume of a compound of divalent Eu 5% too small.", "r²SCAN puts europium's filled 4f states too high, so the real gap may be much wider than r²SCAN's.", "The ground state's two gaps alone don't show whether spin–orbit coupling has inverted the bands.", "With spin–orbit coupling a gap in r²SCAN is usually too narrow, unless the bands are inverted, so it needn't be nearer the real one than the gap without.", "r²SCAN can choose the wrong magnetic order, or give one to a crystal that really has none."], "caution": "Some of these results are doubtful; see the notes after them.", "values": {"refractive_index_at_long_wavelengths": 1.67, "electronic_permittivity": 2.79, "refractive_index_at_589_nm": 1.69, "refractive_index_at_589_nm_by_polarisation": {"perpendicular to the ab plane": 1.68, "along a": 1.7, "along b": 1.7}, "birefringence_at_long_wavelengths": 0.022, "birefringence_at_589_nm": 0.021, "abbe_number": null, "onset_of_direct_absorption_at_1_per_μm_eV": 3.7, "onset_above_band_gap_eV": 1.1, "onset_of_direct_absorption_at_10_per_μm_eV": 4.46, "direct_absorption_at_589_nm_per_μm": 0, "efficiency_of_an_ideal_solar_cell_0.5_μm_thick_by_direct_absorption_percent": 1.7}, "structure": {"cell": {"a": 10.71, "b": 6.169, "c": 13.505, "beta": 106.21}, "sites": [["Fr", "8f", 0.1415, 0.23, 0.6665], ["Eu", "4c", 0.25, 0.25, 0], ["P", "8f", 0.0381, 0.2646, 0.3691], ["O", "4e", 0, 0.1796, 0.25], ["O", "8f", 0.091, 0.2832, 0.1046], ["O", "8f", 0.1084, 0.4806, 0.374], ["O", "8f", 0.1235, 0.0806, 0.4252]], "relaxed_in": "r²SCAN", "starting_structure": "a guess, made by putting other elements into another crystal's structure, with its cell estimated from like compounds, by learned potentials and a fit to DFT's volumes"}, "ground_state": {"method": "r²SCAN", "program": "dft", "energy_above_hull_meV_per_atom": 0, "magnetic_order": "ferromagnetic", "kind_of_order_is_decided_in_this_method": false}, "notes_on_the_results": {"notes": ["Spin–orbit coupling takes much of r²SCAN's gap, so this spectrum, which lacks it, may be far from the real one.", "Every transition is moved up by 2.07 eV, which makes the least direct gap 2.61 eV, as in HSE06. That is also its band gap, to within 0.02 eV.", "The transition across r²SCAN's least direct gap, at Γ, is forbidden or nearly so: its Kane energy 2|p|²/m is under 0.01 eV. No transition at that point up to 3.0 eV higher has a mean Kane energy of 1 eV.", "Direct absorption that is under 1 per μm, but can still matter in a thick piece, begins at the least direct gap of 2.61 eV.", "Some polarisation reaches 1 per μm at 3.61 eV, and at 3.75 eV all of them do, a spread of 0.13 eV. The first polarisation lies at 26° from c and the last along b, 90° apart.", "Up to 10 eV, the mean ε₂, smoothed by 0.1 eV, has a peak of 0.69 at 4.5 eV.", "The mean index rises by 0.0179 from 656 to 486 nm, for an Abbe number of 38.5, which doesn't count, since the crystal absorbs at or near those wavelengths.", "Sunlight (AM1.5G) offers 5.1 mA/cm² above the band gap of 2.60 eV, of which a film 500 nm thick on a mirror, with no reflection at its front, absorbs 0.8. With only the radiative loss of a perfect absorber with that gap, a film's efficiency would be 1.7%. That is as uncertain as the absorption near the edge.", "The shift exceeds the gap that it corrects, so the strength of the absorption near the edge is uncertain. Where that absorption is strong, the index is uncertain too, even at long wavelengths. In a magnet one shift for all transitions is crude, and those within an ion's own shell, which colour many such crystals, are missing. r²SCAN misplaces the f levels of Eu, so the transitions from or to them are unreliable.", "The remaining notes are on the crystal's structure and ground state.", "Going by its formulas, the lowest mixture of competing phases holds more trivalent Eu than the crystal does. r²SCAN binds that ion too weakly, and so puts the crystal too low against that mixture.", "The magnetic order is undecided, since the lowest states are too close to rank with confidence.", "The gap depends on the order: in r²SCAN and on the same k-points, another state, with opposed spins and no net moment, has a gap that is 0.07 eV wider."]}, "run_times": {"this_property": ["HSE06 single point with band energies (24 atoms, 9 k-points, bands at 5 k-points, spin-polarised): 39 s on 32 vCPUs (Intel Xeon).", "r²SCAN single point with independent-particle optics, 2 runs (24 atoms, 120 k-points, spin-polarised): 2.4 min (1 k-point for the optics, 57 empty bands) and 26 min (109 empty bands, k·p interpolation between the k-points) on 16 vCPUs (Intel Xeon).", "Together these used 7.9 vCPU-hours."]}}